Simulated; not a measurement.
{"formula": "WMoO6", "space_group": "Amm2", "property": "point defect", "of": {"defect": "O vacancy", "site": ["O", "4e", 0.5, 0.2443, 0.3425]}, "method": {"name": "DD-RSH-CAM supercell at one k-point, with the atoms held where r²SCAN left them after a search in PBEsol, and corrected for its size", "program": "VASP 6.6.1, with our DFT code for the band gap and the permittivities, and pydefect 0.10.1 for the correction", "known_error": "Seven anion vacancies' levels were 0.2 eV from measured ones on average."}, "notes": ["The remaining notes are on the crystal's structure and ground state.", "The gap in r²SCAN is typically 20 to 30% too narrow, by our tests."], "caution": "Some of these results are doubtful; see the notes after them.", "structure": {"cell": {"a": 7.364, "b": 5.512, "c": 5.559}, "sites": [["W", "2a", 0, 0, 0], ["Mo", "2b", 0.5, 0, 0.1482], ["O", "4c", 0.2509, 0, 0.0693], ["O", "4d", 0, 0.2455, 0.7965], ["O", "4e", 0.5, 0.2443, 0.3425]], "relaxed_in": "r²SCAN", "starting_structure": "a calculated one from the Materials Project"}, "values": {"host_band_gap_eV": 3.64, "stable_charges": [2, 1, 0], "further_charges_may_be_stable": true, "transition_levels": [{"charges": "+2/+1", "above_valence_band_eV": 2.81, "below_conduction_band_eV": 0.83}, {"charges": "+1/0", "above_valence_band_eV": null, "below_conduction_band_eV": null}]}, "ground_state": {"method": "r²SCAN", "program": "our DFT code", "energy_above_hull_meV_per_atom": 7, "magnetic_order": "none"}, "notes_on_the_results": {"notes": ["Charges from +2 to 0 were calculated, in a supercell of 64 atoms whose images lie 10.7 Å apart. There, at one mean-value k-point, away from Γ, VASP relaxed six defect structures with PBEsol, and then, with r²SCAN, the best at each charge that the defect held. A relaxation stops, often at its first step in the second functional, once it is predicted to gain under 4 meV more in the first or 8 meV in the second, and that gain is counted. One that runs out of steps may have up to 50 meV left. The size correction (after Kumagai and Oba) uses a static permittivity of 9 to 176 by axis. Of three sites it is on the one that is lowest at a charge of +2, by 0.33 and 1.47 eV in PBEsol. Its other charges were started only there, and on another site its levels may differ.", "VASP then ran DD-RSH-CAM on three of the defect's structures and on the perfect cell, with the atoms held. Those are the states that were stable in r²SCAN or might become so, and the hybrid hasn't tested any other charge. The valence-band top is the perfect cell's highest level, moved by r²SCAN's step from its k-point to the true top, and the gap of 3.6 eV is DD-RSH-CAM's by our DFT code. These values leave out spin–orbit coupling, which narrows the ground state's gap by 0.07 eV. DD-RSH-CAM's share of exact exchange falls from 100% at short range to 20% at long range, which is the inverse of the crystal's electronic permittivity, and is half way between at 0.4 Å. Where a band edge is made of d levels whose shell isn't full, DD-RSH-CAM's gap can be far too wide: by 1 to 3 eV in the monoxides from MnO to NiO (Liu et al., 2020, J. Phys.: Condens. Matter 32, 015502). In our tests it is 0.7 eV too wide in TiO₂, whose shell is empty, and in LiCoO₂, whose cobalt has no moment, it is 6.5 eV where HSE06 gives 4.2.", "As the Fermi level rises through the gap, the defect's charge goes from +2 to +1, then 0. (+2/+1) lies 2.81 eV above the valence-band top and 0.83 eV below the conduction-band bottom. (+1/0) isn't settled: at a charge of 0, a further electron may well be held like the one before it, but this method can't show by how much. It isn't known whether the defect can turn negative.", "Counting from the valence-band top, the study from r²SCAN's energies, in HSE06's gap of 2.7 eV, has (+2/+1) at 1.92 eV; (+1/0) not settled. That puts (+2/+1) 0.80 eV below HSE06's conduction-band bottom. That study's energy at a charge of +1 isn't plain r²SCAN's, whose self-interaction tends to spread a carrier. The trapped electron's energy is taken from its orbital, as calculated in the same structure without that carrier. Not all of that study's levels are settled.", "At a charge of +2, its nearest Mo (at first 1.73 Å away) moves about 0.55 Å outwards. At a charge of +1, with one unpaired electron and 46% of the atoms' spin on one Mo, its nearest Mo (at first 1.73 Å away) moves about 0.6 Å outwards.", "At a charge of +1, DD-RSH-CAM leaves a force of 3.4 eV/Å, net of any in the perfect cell, on an atom, so that state might gain up to some tenths of an eV by relaxing. With self-interaction taken out, the study in r²SCAN traps an electron 0.80 eV from the conduction-band bottom, at a charge of +1. Methods can differ by half an eV or more on such a carrier, even on one structure.", "Another form of this crystal is 4 meV per atom lower, so this one may be unstable to a distortion that this supercell can't hold."]}, "run_times": {"this_property": ["Our DFT code, r²SCAN DFPT permittivity and Born charges with their ground state (8 atoms, 128 k-points, further k-points of its own for the field's response): 12 s on 16 vCPUs (AMD EPYC).", "Our DFT code, RPA@r²SCAN dielectric matrix at one q-point with its ground state (8 atoms, 4 k-points, 1,013 empty bands, 150 eV screening cutoff): 10 s on 16 vCPUs (AMD EPYC).", "Our DFT code, DD-RSH-CAM single point (8 atoms, 72 k-points): 21 s on 16 vCPUs (AMD EPYC).", "Our DFT code, DD-RSH-CAM's screened stand-in single point with band energies (8 atoms, 72 k-points, bands at 2 k-points): 33 s on 16 vCPUs (AMD EPYC).", "Our DFT code, r²SCAN single point (8 atoms, 72 k-points): 5 s on 4 vCPUs (AMD EPYC).", "Our DFT code, HSE06 single point with band energies (8 atoms, 72 k-points, bands at 2 k-points): 24 s on 16 vCPUs (AMD EPYC).", "Our DFT code, r²SCAN single point with band energies (8 atoms, 200 k-points, bands at 4 k-points): 11 s on 4 vCPUs (AMD EPYC).", "Our DFT code, r²SCAN DFPT Γ-point phonons, permittivity and Born charges with their ground state (8 atoms, 128 k-points, further k-points of its own for the field's response): 18 s on 16 vCPUs (AMD EPYC).", "Our DFT code, r²SCAN DFPT Γ-point phonons with their ground state (8 atoms, 512 k-points): 22 s on 16 vCPUs (AMD EPYC).", "pydefect, finite-size charge corrections, 13 runs: 2 to 4 s each on 4 vCPUs, summing to 39 s.", "Its runs, timed or not, include those on the perfect crystal, and the semilocal search for the defect's structures."]}}